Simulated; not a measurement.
{"formula": "Tb7RhI12", "space_group": "R-3", "property": "point defect", "of": {"defect": "interstitial H"}, "method": {"name": "DD-RSH-CAM supercell at one k-point, with the atoms held where r²SCAN+rVV10 left them after a search in PBEsol, and corrected for its size", "program": "VASP 6.6.1, with our DFT code for the band gap and the permittivities, and pydefect 0.10.1 for the correction", "known_error": "Hydrogen's levels were 0.13 eV from measured ones on average in eight semiconductors."}, "notes": ["Only its likeliest places were calculated, so a lower one may have been missed. Only the nearest neighbours are listed, so longer bonds may be left out.", "The remaining notes are on the crystal's structure and ground state.", "Tb is calculated as trivalent, with its 4f electrons held in the core, so their moment and levels are left out. Its PAW file is pslibrary's, regenerated with an added f projector that was set by agreement with VASP.", "The ground state's values with spin–orbit coupling are our DFT code's without it, plus the changes that VASP finds in r²SCAN, since our DFT code can't add it with our PAW files that hold 4f electrons in the core."], "caution": "Some of these results are doubtful; see the notes after them.", "values": {"host_band_gap_eV": 0.45, "stable_charges": [1, 0], "transition_levels": [{"charges": "+1/0", "above_valence_band_eV": 0.14, "below_conduction_band_eV": 0.31}]}, "structure": {"cell": {"a": 15.436, "c": 10.733}, "sites": [["Tb", "3a", 0, 0, 0], ["Tb", "18f", 0.0442, 0.16, 0.3591], ["Rh", "3b", 0, 0, 0.5], ["I", "18f", 0.016, 0.5876, 0.16], ["I", "18f", 0.0507, 0.1817, 0.8401]], "relaxed_in": "r²SCAN+rVV10", "starting_structure": "a calculated one from the Materials Project"}, "ground_state": {"method": "r²SCAN+rVV10", "program": "our DFT code", "energy_above_hull_meV_per_atom": 0, "magnetic_order_without_4f_moments": "none"}, "notes_on_the_results": {"notes": ["Charges from +1 to −1 were calculated, in a supercell of 60 atoms whose images lie 10.7 Å apart. There, at one mean-value k-point, away from Γ, VASP relaxed 13 defect structures with PBEsol, and then, with r²SCAN+rVV10, the best at each charge that the defect held. A relaxation stops, often at its first step in the second functional, once it is predicted to gain under 4 meV more in the first or 8 meV in the second, and that gain is counted. One that runs out of steps may have up to 50 meV left. The size correction (after Kumagai and Oba) uses a static permittivity of 10.1 to 18.6 by axis, from our DFT code's perturbation theory with r²SCAN. That functional gives this crystal a direct gap of only 0.19 eV, so the permittivity is a rough one, from a coarse k-mesh that avoids the points of high symmetry.", "VASP then ran DD-RSH-CAM on three of the defect's structures and on the perfect cell, with the atoms held. Those are the states that were stable in r²SCAN or might become so, and the hybrid hasn't tested any other charge. The valence-band top is the perfect cell's highest level, moved by r²SCAN's step from its k-point to the true top, and the gap of 0.5 eV is DD-RSH-CAM's by our DFT code. These values leave out spin–orbit coupling, which hardly changes the ground state's gap. The 4f electrons of Tb are held in the core, so any band edge, level or trapping that they would bring is left out. DD-RSH-CAM's share of exact exchange falls from 100% at short range to 10% at long range, which is the inverse of the crystal's electronic permittivity, and is half way between at 0.4 Å. Where a band edge is made of d levels whose shell isn't full, DD-RSH-CAM's gap can be far too wide: by 1 to 3 eV in the monoxides from MnO to NiO (Liu et al., 2020, J. Phys.: Condens. Matter 32, 015502). In our tests it is 0.7 eV too wide in TiO₂, whose shell is empty, and in LiCoO₂, whose cobalt has no moment, it is 6.5 eV where HSE06 gives 4.2.", "As the Fermi level rises through the gap, the defect's charge goes from +1 to 0. (+1/0) lies 0.14 eV above the valence-band top and 0.31 eV below the conduction-band bottom. No negative state was found to be stable in the gap (though the crossing (0/−1) lies only 0.17 eV inside the conduction band).", "Counting from the valence-band top, the study from r²SCAN+rVV10's energies, in HSE06's gap of 0.4 eV, has (+1/0) not settled; (0/−1) not settled. Not all of that study's levels are settled.", "At a charge of +1, it has 1 Rh at 1.77 Å. At a charge of 0, with one unpaired electron and 63% of the atoms' spin on one Tb, it has 1 Rh at 1.75 Å.", "Not every starting structure settled in the search for a distortion that traps an electron at a charge of +1, so a lower state at a charge of 0 may have been missed.", "The remaining notes are on the crystal's structure and ground state.", "The ground state's band edges weren't searched for again with spin–orbit coupling, so its gap with that may be too wide.", "In r²SCAN+rVV10, a gap as narrow as this crystal's is often half the real one, or less."]}, "run_times": {"this_property": ["Our DFT code, r²SCAN DFPT permittivity and Born charges with their ground state, 2 runs (20 atoms): 8.7 min (3×3×3 k-mesh) and 32 min (4×4×4 k-mesh, 8×8×8 k-mesh for the field's response in a reduced basis) on 16 vCPUs.", "Our DFT code, RPA@r²SCAN dielectric matrix at one q-point with its ground state (20 atoms, 1 k-point, 3,080 empty bands, 100 eV screening cutoff): 2.5 min on 16 vCPUs (Intel Xeon).", "Our DFT code, DD-RSH-CAM single point, 2 runs (20 atoms, 3×3×3 k-mesh): 5.1 to 6.9 min each on 32 vCPUs (Intel Xeon).", "Our DFT code, DD-RSH-CAM's screened stand-in single point with band energies, 2 runs (20 atoms, 3×3×3 k-mesh): 9.6 min (bands at 4 k-points) and 12 min (bands at 9 k-points) on 32 vCPUs (Intel Xeon).", "Our DFT code, r²SCAN single point (20 atoms, 3×3×3 k-mesh): 43 s on 4 vCPUs (Intel Xeon).", "Our DFT code, r²SCAN single point (20 atoms, 4×4×4 k-mesh): 16 s on 16 vCPUs (Intel Xeon).", "Our DFT code, r²SCAN single point with band energies, 3 runs (20 atoms, 28 k-points): from 14 s (bands at 15 k-points) to 22 s (bands at 46 k-points) on 16 vCPUs (AMD EPYC), summing to 55 s.", "Our DFT code, r²SCAN single point with band energies (20 atoms, 3×3×3 k-mesh, bands at 4 k-points): 22 s on 4 vCPUs (Intel Xeon).", "Our DFT code, HSE06 single point with band energies, 2 runs (20 atoms, 3×3×3 k-mesh): 8.9 min (bands at 4 k-points) and 14 min (bands at 9 k-points) on 32 vCPUs (Intel Xeon).", "Our DFT code, HSE06 single point (20 atoms, 3×3×3 k-mesh): 2.7 min on 32 vCPUs (Intel Xeon).", "Our DFT code, r²SCAN DFPT Γ-point phonons with their ground state (20 atoms, 3×3×3 k-mesh): 59 min on 16 vCPUs (Intel Xeon).", "pydefect, finite-size charge corrections, 15 runs: 2 to 5 s each on 4 vCPUs, summing to 43 s.", "Its runs, timed or not, include those on the perfect crystal, and the semilocal search for the defect's structures."]}}